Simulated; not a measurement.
{"material": "amorphous La₀.₇Nb₀.₃O₁.₈ on monolayer MoS₂", "family": "amorphous insulators on monolayer channels", "design": {"channel": "MoS2", "host": "La", "guest": "Nb", "share": 0.3, "nitrogen": 0}, "what": "one periodic stack of amorphous La₀.₇Nb₀.₃O₁.₈ and monolayer MoS₂, with two interfaces", "formula": "La25Mo12Nb11H8O69S24", "method": "A stack is periodic, with one perfect trigonal prismatic sheet of 12 formula units between the two faces of a film of the insulator. The film was melted and quenched alone by the learned potential PET-MAD, with every mass set to 25 u, and four hydrogens on each face, which extra anions balance (two H₂O in an oxide). Restraints kept it within 21 Å, the anions apart, and each hydrogen on an anion near its face. That potential, with D3's dispersion, laid the sheet on the film and set the stack's height. Then r²SCAN+rVV10 relaxed its atoms for up to about eight steps at Γ, and r²SCAN at one other k-point lined up the sheet and the film's middle by the potentials at their atoms. The insulator's edges are medians over 6 cells of the glass alone, which PET-MAD quenched and r²SCAN relaxed. They are from PBE0 with 1/ε∞ of exact exchange, in one snapshot of PET-MAD's zero-point and 300 K vibrations. The sheet is cut from the 2H crystal, as r²SCAN+rVV10 relaxes that. Its edges are the free sheet's in HSE06, each moved as spin–orbit coupling moves r²SCAN's. The code is our DFT code, but for the crystal, the spin–orbit shifts and the glass's ε∞, which are VASP's.", "check_against_measurements": {"summary": "This method failed its check, against 20 barriers for holes by photoemission on MoS₂ and WS₂ of one or more layers. A change of insulator was 1.31 eV off (root mean square), where 0.5 was allowed and predicting no change gives 1.28. The values were 1.0 eV off, and the worst, one each of TiO₂ and ZnO, 2.5 eV. Three changes of channel on silica were 0.95 eV off, against 0.57. Six conduction edges by internal photoemission were from 0.4 eV too low to 1.4 eV too high. These figures are from before hydrogen was tethered to the anions in the melt. The channel's gap, which the barrier for electrons subtracts, is unchecked, as are the density, the permittivity and the bonds.", "properties": {}}, "caveats": ["The barriers rest on the dipoles of the film's faces, which the potential and the assumed amount of hydrogen set, and the standard errors leave that out. The potential feels no long-range field, and nothing keeps a film unpolarised. So a stack's barriers are for the film's middle, between faces whose own can differ by 2 eV. An insulator that is grown on a sheet may meet it quite differently, and its screening of the sheet's gap isn't included.", "A stack has a gap if r²SCAN gives it over 0.3 eV at its one k-point. The others are averaged in, and the mean is unsound if they are the majority.", "By our own rule, a cell is partly crystallised if its cations' strongest Bragg peak is over half a perfect crystal's. Glassy ones have 0.15 to 0.4 of it, and some lie between.", "The hybrid's gaps of these glasses can miss those of real films by about 2 eV either way. Silica's is 9.9 eV against a measured 8.9 (Afanas'ev and Stesmans, 2000).", "The quick quench leaves defects in some films, such as molecules of water, or silicon with under four anions."], "this_stack": {"electron_barrier_ev": 2.813, "hole_barrier_ev": 0.477, "r2scan_gap_at_one_k_point_ev": 1.649}, "mean_of_all_stacks": {"electron_barrier_ev": 3.017, "hole_barrier_ev": 0.274, "percent_with_a_gap": 100.0}, "partly_crystallised": false, "strongest_bragg_peak_of_the_cations": 0.202, "closest_pair_across_without_hydrogen": {"atoms": "S–O", "angstrom": 2.8}, "hydrogens_on_no_anion": 0, "oxygens_with_two_or_more_hydrogens": 0, "quench_ps": 14.1, "structure_from_learned_potential": {"lattice_angstrom": [[11.0, 0.0, 0.0], [-5.5, 9.526, 0.0], [0.0, 0.0, 25.985]], "sites_fractional": [["Mo", 0.1666, 0.6765, 0.0564], ["S", 0.8315, 0.3415, 0.9977], ["S", 0.8352, 0.3448, 0.1174], ["Mo", 0.3335, 0.0088, 0.058], ["S", 0.9989, 0.6758, 0.9973], ["S", 0.0002, 0.6752, 0.1169], ["Mo", 0.1666, 0.1748, 0.0576], ["S", 0.8348, 0.8433, 0.9981], ["S", 0.8342, 0.8421, 0.1175], ["Mo", 0.3344, 0.5095, 0.0566], ["S", 0.9995, 0.1745, 0.9978], ["S", 0.9993, 0.1782, 0.1168], ["Mo", 0.5002, 0.8422, 0.0582], ["S", 0.1671, 0.5092, 0.9965], ["S", 0.1688, 0.5123, 0.115], ["Mo", 0.5001, 0.3417, 0.0577], ["S", 0.1675, 0.0087, 0.9979], ["S", 0.1673, 0.008, 0.1171], ["Mo", 0.6675, 0.6756, 0.0574], ["S", 0.3331, 0.3413, 0.9977], ["S", 0.3334, 0.3436, 0.1172], ["Mo", 0.8337, 0.0085, 0.0584], ["S", 0.5011, 0.6773, 0.9973], ["S", 0.4999, 0.6747, 0.1171], ["Mo", 0.6669, 0.1759, 0.0588], ["S", 0.3344, 0.8438, 0.998], ["S", 0.332, 0.8411, 0.1175], ["Mo", 0.8333, 0.5091, 0.0574], ["S", 0.5009, 0.1741, 0.9986], ["S", 0.4995, 0.1759, 0.118], ["Mo", 0.0007, 0.8424, 0.0576], ["S", 0.6665, 0.508, 0.9979], ["S", 0.6673, 0.5092, 0.1173], ["Mo", 0.9998, 0.3433, 0.0567], ["S", 0.6687, 0.0103, 0.9994], ["S", 0.6664, 0.0083, 0.1187], ["O", 0.11, 0.1223, 0.2167], ["La", 0.1374, 0.2135, 0.6828], ["La", 0.6266, 0.903, 0.2899], ["O", 0.4472, 0.0074, 0.6506], ["La", 0.159, 0.6571, 0.6031], ["Nb", 0.0427, 0.9592, 0.437], ["La", 0.3958, 0.1431, 0.601], ["O", 0.1984, 0.0955, 0.4782], ["La", 0.8119, 0.0946, 0.7595], ["O", 0.5551, 0.6565, 0.4606], ["O", 0.7216, 0.7751, 0.2497], ["O", 0.939, 0.6919, 0.5841], ["O", 0.1505, 0.3011, 0.8096], ["O", 0.7419, 0.1726, 0.3583], ["O", 0.3627, 0.0515, 0.8173], ["Nb", 0.5503, 0.5952, 0.3931], ["O", 0.7024, 0.4452, 0.8379], ["O", 0.5853, 0.9887, 0.4502], ["O", 0.5004, 0.3442, 0.6527], ["La", 0.5784, 0.1714, 0.8487], ["O", 0.7574, 0.0948, 0.6721], ["La", 0.8892, 0.7912, 0.737], ["La", 0.5295, 0.7951, 0.8399], ["O", 0.9947, 0.0474, 0.7446], ["O", 0.5202, 0.9539, 0.8936], ["O", 0.4778, 0.9624, 0.3368], ["O", 0.5832, 0.2339, 0.7449], ["O", 0.343, 0.6328, 0.7758], ["O", 0.2028, 0.8967, 0.5807], ["La", 0.5988, 0.9325, 0.6125], ["O", 0.3433, 0.4384, 0.7209], ["O", 0.4758, 0.1227, 0.521], ["Nb", 0.5669, 0.4678, 0.8655], ["O", 0.1555, 0.1044, 0.6054], ["O", 0.2718, 0.7253, 0.6889], ["O", 0.3556, 0.3338, 0.5349], ["La", 0.8708, 0.7717, 0.3176], ["Nb", 0.1084, 0.5208, 0.4611], ["O", 0.1015, 0.6471, 0.5141], ["Nb", 0.8842, 0.2836, 0.6465], ["La", 0.2351, 0.5132, 0.3412], ["O", 0.6811, 0.5273, 0.719], ["O", 0.6261, 0.2701, 0.4219], ["O", 0.9374, 0.8763, 0.6549], ["La", 0.3174, 0.8831, 0.4925], ["Nb", 0.3687, 0.6279, 0.6941], ["O", 0.8129, 0.538, 0.2708], ["O", 0.382, 0.7726, 0.5553], ["O", 0.0908, 0.8451, 0.2676], ["La", 0.1807, 0.0782, 0.8037], ["O", 0.9822, 0.2989, 0.7099], ["O", 0.4811, 0.3071, 0.9], ["O", 0.8131, 0.2119, 0.8356], ["La", 0.3738, 0.9626, 0.7346], ["O", 0.306, 0.1662, 0.7245], ["Nb", 0.5171, 0.348, 0.7256], ["O", 0.7201, 0.271, 0.6071], ["O", 0.7728, 0.9135, 0.3476], ["La", 0.4244, 0.2652, 0.4604], ["O", 0.7588, 0.8481, 0.8056], ["O", 0.4494, 0.3755, 0.7985], ["O", 0.5503, 0.7576, 0.6855], ["O", 0.8548, 0.8038, 0.4407], ["O", 0.3927, 0.4215, 0.3963], ["O", 0.0749, 0.3827, 0.4089], ["O", 0.9973, 0.4213, 0.3077], ["O", 0.9444, 0.4834, 0.6464], ["Nb", 0.0439, 0.2392, 0.246], ["O", 0.3746, 0.0414, 0.4127], ["La", 0.0502, 0.5876, 0.2451], ["O", 0.8628, 0.1184, 0.2662], ["La", 0.8837, 0.6417, 0.4928], ["Nb", 0.3175, 0.4524, 0.7961], ["O", 0.2475, 0.6925, 0.2929], ["La", 0.1044, 0.2084, 0.5303], ["La", 0.7414, 0.4947, 0.6225], ["O", 0.3016, 0.5407, 0.63], ["O", 0.0711, 0.99, 0.3672], ["Nb", 0.5635, 0.0814, 0.3949], ["La", 0.8317, 0.4311, 0.3597], ["O", 0.1788, 0.451, 0.5115], ["Nb", 0.0291, 0.8957, 0.5929], ["O", 0.9591, 0.0854, 0.4514], ["O", 0.0987, 0.864, 0.7655], ["O", 0.996, 0.6651, 0.3491], ["La", 0.2213, 0.849, 0.3497], ["O", 0.9559, 0.9251, 0.5333], ["La", 0.4302, 0.5766, 0.5466], ["O", 0.9072, 0.4569, 0.4548], ["O", 0.1064, 0.8289, 0.4464], ["O", 0.246, 0.6679, 0.4212], ["La", 0.7309, 0.896, 0.4902], ["O", 0.4965, 0.6761, 0.3423], ["O", 0.6982, 0.4506, 0.533], ["O", 0.7544, 0.0715, 0.5457], ["O", 0.0157, 0.2691, 0.6074], ["O", 0.418, 0.5382, 0.8576], ["O", 0.6785, 0.6714, 0.89], ["O", 0.6984, 0.5693, 0.3741], ["La", 0.9418, 0.1518, 0.3653], ["O", 0.6402, 0.7636, 0.565], ["La", 0.7205, 0.2463, 0.5133], ["O", 0.1431, 0.2788, 0.3075], ["O", 0.5659, 0.9684, 0.7854], ["O", 0.0856, 0.3997, 0.2124], ["H", 0.7373, 0.5036, 0.2463], ["H", 0.1721, 0.1469, 0.1874], ["H", 0.7247, 0.7566, 0.2136], ["H", 0.117, 0.9254, 0.2456], ["H", 0.8943, 0.2917, 0.8477], ["H", 0.7349, 0.7028, 0.921], ["H", 0.7737, 0.8074, 0.8368], ["H", 0.4857, 0.9333, 0.9285]]}, "structure_after_r2scan": {"lattice_angstrom": [[11.0, 0.0, 0.0], [-5.5, 9.526, 0.0], [0.0, 0.0, 25.985]], "sites_fractional": [["Mo", 0.1978, 0.7228, 0.0566], ["S", 0.8618, 0.3896, 0.9958], ["S", 0.8656, 0.3901, 0.116], ["Mo", 0.3642, 0.0564, 0.0575], ["S", 0.0307, 0.7235, 0.997], ["S", 0.0309, 0.7217, 0.1173], ["Mo", 0.1972, 0.2235, 0.056], ["S", 0.8656, 0.8896, 0.9969], ["S", 0.8647, 0.8911, 0.1173], ["Mo", 0.3648, 0.5569, 0.056], ["S", 0.0309, 0.2226, 0.9952], ["S", 0.0312, 0.2265, 0.1144], ["Mo", 0.532, 0.8903, 0.0572], ["S", 0.1995, 0.5585, 0.9954], ["S", 0.1976, 0.5554, 0.1155], ["Mo", 0.5304, 0.3888, 0.0569], ["S", 0.1977, 0.0555, 0.9968], ["S", 0.1976, 0.0581, 0.1169], ["Mo", 0.6981, 0.7235, 0.057], ["S", 0.3653, 0.3898, 0.9961], ["S", 0.3631, 0.3896, 0.1165], ["Mo", 0.8653, 0.0572, 0.0564], ["S", 0.5324, 0.7249, 0.9964], ["S", 0.5306, 0.7224, 0.1169], ["Mo", 0.6977, 0.2229, 0.057], ["S", 0.3643, 0.8901, 0.9977], ["S", 0.3642, 0.8888, 0.1174], ["Mo", 0.8636, 0.5561, 0.0566], ["S", 0.5303, 0.2209, 0.9976], ["S", 0.5314, 0.2232, 0.1175], ["Mo", 0.0313, 0.89, 0.0574], ["S", 0.6967, 0.5556, 0.9973], ["S", 0.6973, 0.556, 0.1171], ["Mo", 0.0311, 0.3908, 0.0547], ["S", 0.6985, 0.0568, 0.9971], ["S", 0.6993, 0.057, 0.1173], ["O", 0.0768, 0.1384, 0.2101], ["La", 0.1411, 0.2252, 0.6809], ["La", 0.6256, 0.8909, 0.2933], ["O", 0.4384, 0.0014, 0.6508], ["La", 0.1405, 0.6278, 0.6035], ["Nb", 0.0337, 0.9371, 0.441], ["La", 0.3691, 0.1264, 0.6018], ["O", 0.1888, 0.0705, 0.4829], ["La", 0.8052, 0.0744, 0.7521], ["O", 0.5337, 0.6281, 0.4667], ["O", 0.7079, 0.7442, 0.256], ["O", 0.9261, 0.6598, 0.5724], ["O", 0.1651, 0.3006, 0.8144], ["O", 0.7277, 0.13, 0.3611], ["O", 0.3591, 0.0537, 0.8168], ["Nb", 0.5287, 0.5557, 0.4013], ["O", 0.7439, 0.5092, 0.8245], ["O", 0.5622, 0.9495, 0.4538], ["O", 0.4874, 0.3378, 0.6496], ["La", 0.5857, 0.1838, 0.8366], ["O", 0.7514, 0.0909, 0.6675], ["La", 0.8805, 0.7587, 0.7394], ["La", 0.5265, 0.8048, 0.8399], ["O", 0.9926, 0.0356, 0.7369], ["O", 0.5399, 0.9821, 0.893], ["O", 0.4589, 0.9287, 0.3391], ["O", 0.5793, 0.2353, 0.7429], ["O", 0.3428, 0.6279, 0.7782], ["O", 0.183, 0.8705, 0.5842], ["La", 0.583, 0.9196, 0.6109], ["O", 0.3525, 0.4372, 0.7248], ["O", 0.4618, 0.0943, 0.5264], ["Nb", 0.6029, 0.4981, 0.8609], ["O", 0.1106, 0.0664, 0.6106], ["O", 0.2575, 0.7117, 0.6894], ["O", 0.3336, 0.3, 0.5439], ["La", 0.8402, 0.7308, 0.3301], ["Nb", 0.1026, 0.4978, 0.4586], ["O", 0.0975, 0.6176, 0.5121], ["Nb", 0.8746, 0.2858, 0.6459], ["La", 0.2322, 0.4949, 0.3388], ["O", 0.6715, 0.5232, 0.7134], ["O", 0.6138, 0.2352, 0.424], ["O", 0.8991, 0.7898, 0.6523], ["La", 0.3053, 0.8574, 0.495], ["Nb", 0.3612, 0.6227, 0.6972], ["O", 0.7777, 0.4971, 0.2814], ["O", 0.3676, 0.7465, 0.5599], ["O", 0.0534, 0.811, 0.2737], ["La", 0.1694, 0.068, 0.8007], ["O", 0.9782, 0.2883, 0.7083], ["O", 0.553, 0.3446, 0.8988], ["O", 0.8158, 0.2085, 0.8258], ["La", 0.3604, 0.9515, 0.7326], ["O", 0.3019, 0.1664, 0.7236], ["Nb", 0.5084, 0.346, 0.7224], ["O", 0.7171, 0.2725, 0.6051], ["O", 0.7758, 0.8998, 0.3485], ["La", 0.4177, 0.2416, 0.4668], ["O", 0.7459, 0.8385, 0.8003], ["O", 0.4677, 0.3829, 0.8002], ["O", 0.5392, 0.7585, 0.6858], ["O", 0.8414, 0.7822, 0.437], ["O", 0.3678, 0.3849, 0.4028], ["O", 0.0506, 0.3693, 0.3993], ["O", 0.9708, 0.375, 0.2986], ["O", 0.9261, 0.4802, 0.6539], ["Nb", 0.003, 0.2488, 0.2476], ["O", 0.3613, 0.0127, 0.416], ["La", 0.0179, 0.57, 0.2496], ["O", 0.8258, 0.0998, 0.258], ["La", 0.8618, 0.6072, 0.485], ["Nb", 0.3307, 0.4525, 0.7998], ["O", 0.2207, 0.6633, 0.2929], ["La", 0.081, 0.1804, 0.5323], ["La", 0.7298, 0.4972, 0.619], ["O", 0.2882, 0.5167, 0.6363], ["O", 0.0654, 0.9686, 0.3711], ["Nb", 0.5471, 0.0454, 0.398], ["La", 0.8179, 0.3871, 0.3653], ["O", 0.1793, 0.4197, 0.5016], ["Nb", 0.0063, 0.86, 0.5918], ["O", 0.9523, 0.0673, 0.4521], ["O", 0.1017, 0.8552, 0.7633], ["O", 0.9775, 0.6233, 0.3547], ["La", 0.2024, 0.8208, 0.3545], ["O", 0.9416, 0.8964, 0.5303], ["La", 0.4178, 0.5496, 0.5514], ["O", 0.8938, 0.4185, 0.4587], ["O", 0.093, 0.8024, 0.4473], ["O", 0.2395, 0.648, 0.4188], ["La", 0.7173, 0.8691, 0.4916], ["O", 0.4966, 0.645, 0.347], ["O", 0.6668, 0.4263, 0.5267], ["O", 0.7544, 0.0543, 0.5456], ["O", 0.0104, 0.2966, 0.6014], ["O", 0.4421, 0.5509, 0.8586], ["O", 0.7002, 0.6988, 0.8903], ["O", 0.679, 0.5245, 0.3901], ["La", 0.9468, 0.1288, 0.3656], ["O", 0.6278, 0.7409, 0.5683], ["La", 0.7103, 0.2263, 0.515], ["O", 0.1314, 0.2683, 0.3017], ["O", 0.5575, 0.9649, 0.7825], ["O", 0.0408, 0.3941, 0.2023], ["H", 0.6945, 0.4585, 0.2603], ["H", 0.1756, 0.1689, 0.2112], ["H", 0.7153, 0.7166, 0.2215], ["H", 0.0711, 0.8919, 0.2534], ["H", 0.9059, 0.291, 0.8317], ["H", 0.7794, 0.7337, 0.9132], ["H", 0.7687, 0.8109, 0.8331], ["H", 0.4769, 0.9659, 0.9213]]}, "definitions": "The barrier for holes is the channel's valence edge less the insulator's, and that for electrons is the insulator's conduction edge less the channel's. By our own rule, the glass's valence edge passes over one filled level for every 20 anions, which in oxides usually puts it 0.2 to 0.7 eV under the highest, and with nitrogen can put it further. Its conduction edge passes over up to as many empty levels that are spread over fewer than ten atoms.", "run_times": ["r²SCAN and HSE06 on the channel in our DFT code, 2 runs (3 to 12 atoms): 8 to 30 s each on 16 vCPUs (AMD EPYC, Intel Xeon).", "melt, quench and vibrations of the glass with PET-MAD, 6 runs (95 atoms): 1,487 to 1,831 s each on 4 vCPUs (AMD EPYC, Intel Xeon).", "r²SCAN relaxation of the glass in our DFT code, 6 runs (95 atoms): 283 to 873 s each on 16 vCPUs (AMD EPYC, Intel Xeon).", "levels of the glass in our DFT code, once with HSE06 and twice with dielectric-dependent PBE0, 6 runs (95 atoms): 254 to 528 s each on 16 vCPUs (AMD EPYC, Intel Xeon).", "melt and quench of the film with PET-MAD, 16 runs (113 atoms): 694 to 1,954 s each on 4 vCPUs (AMD EPYC, Intel Xeon).", "relaxation of the sheet on the film with PET-MAD and D3, 16 runs (149 atoms): 241 to 1,990 s each on 4 vCPUs (AMD EPYC, Intel Xeon).", "r²SCAN+rVV10 relaxation of the stack in our DFT code, 16 runs (149 atoms): 72 to 165 s each on 16 vCPUs (AMD EPYC)."]}